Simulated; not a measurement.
{"material": "amorphous As₁₆Se₅₃Te₃₁", "family": "selector and phase-change alloys", "design": {"base": "Se", "second": "Te", "second_percent": 31, "third": "As", "third_percent": 16, "fourth": null, "fourth_percent": 0}, "nominal_atomic_percent": {"As": 16.0, "Se": 53.0, "Te": 31.0}, "method": "One cell of this glass, which learned potentials quenched from the melt and DFT then relaxed. One cell's values scatter about the glass's. The melts were cooled under a load, which was chosen to bring six trial glasses near their measured densities. So fast a quench leaves more disorder than a real glass has, and the composition may really crystallise or unmix. VASP then calculated the cells in r²SCAN+rVV10 at one k-point, without spin. A cell counts as relaxed if no force is over 0.15 eV/Å. A learned potential proposes how the ions follow a strain or a field, and directions in which it slides are pinned. That can leave one cell's modulus a fifth too high. The moduli are Voigt's averages, an upper bound. Neighbours are counted within 0.4 Å of the sum of their covalent radii but not across four-membered rings, and their means are over the atoms. The mean bond length averages each kind of bond's median. The formation energy is from the elements' crystals and molecules, whose runs had their own cutoff and k-meshes, with no correction. The electrons' responses are plain r²SCAN's. The spectrum is of independent electrons on a finer mesh, with the empty bands raised by HSE06's shift. Tauc's line is fitted where α is 100,000 to 400,000 per cm. The index is at 1550 nm, from that spectrum alone. The index leaves out the defects' absorption, below the Tauc gap or under 0.25 eV in r²SCAN. A nearly gapless cell's index can be a fifth from the others'.", "check_against_measurements": {"summary": "Against measurements on chalcogenide films and glasses, this method's mean error, and its root-mean-square error in a change, were: density 3% low and 4% (32 cases, and 1 with no value); Young's modulus 14% low and 20% (32 cases); index 7% high and 11% (18 cases); dielectric constant κ 4% high and 24% (8 cases, and 2 with no value); Tauc gap 22% low and 29% (27 cases). Over amorphous materials of all sorts, they were 1% high and 2% for 50 bond lengths, and 1% high and 13% for 53 coordination numbers. Between like materials the Tauc gap did no better than predicting no change. There were too few cases to judge dielectric constant κ. No formation energy or thermal conductivity was compared.", "properties": {"density": {"bar": "met", "least_change_taken_as_resolved": "10%"}, "Young's modulus": {"bar": "missed, with an error in a change of 20%, against a bar of 13% and 44% for predicting no change", "least_change_taken_as_resolved": "22%"}, "refractive index": {"bar": "missed, with an error in a change of 11%, against a bar of 3.5% and 22% for predicting no change", "least_change_taken_as_resolved": "13%"}, "mean bond length": {"bar": "missed, with an error in a change of 2.7% among films, against a bar of 2% and 22% for predicting no change", "least_change_taken_as_resolved": "4%"}, "mean coordination number": {"bar": "missed, with an error in a change of 13% (15% among films), against a bar of 10% and 69% for predicting no change", "least_change_taken_as_resolved": "17%"}}, "failed": {"Tauc gap, between like materials": "an error in a change of 29%, against a bar of 9% and 24% for predicting no change"}}, "atoms_in_the_cell": {"As": 16, "Se": 53, "Te": 31}, "density_g_per_cm3": 4.938, "youngs_modulus_gpa": 17.155, "mean_coordination": 2.2, "mean_bond_length_angstrom": 2.533, "formation_energy_ev_per_atom": 0.059, "bulk_modulus_gpa": 13.451, "shear_modulus_gpa": 6.662, "failures": [], "structure_from_the_learned_potential": {"cubic_cell_side_angstrom": 14.652, "positions_angstrom": {"As": [[7.278, 10.336, 0.48], [13.702, 2.105, 11.188], [5.09, 4.364, 3.86], [6.328, 7.45, 2.358], [0.818, 8.977, 3.636], [12.375, 14.128, 8.662], [13.794, 2.482, 3.862], [13.478, 10.953, 10.36], [11.384, 14.43, 4.659], [6.75, 13.726, 10.154], [7.408, 6.624, 13.228], [9.47, 8.286, 9.039], [11.245, 11.394, 2.407], [10.678, 1.079, 9.548], [0.947, 2.806, 6.745], [3.664, 0.938, 4.491]], "Se": [[13.545, 0.594, 5.47], [7.021, 11.089, 2.726], [1.794, 9.625, 10.4], [2.394, 10.773, 4.281], [8.426, 13.324, 8.419], [13.755, 6.121, 0.082], [13.883, 10.981, 0.942], [7.462, 9.123, 6.519], [8.768, 8.53, 12.703], [11.579, 2.55, 3.017], [11.565, 12.443, 10.172], [2.825, 14.27, 10.264], [4.092, 1.525, 13.376], [9.933, 12.06, 0.454], [9.227, 5.041, 12.682], [3.035, 8.777, 12.252], [2.87, 5.334, 13.286], [2.104, 4.601, 7.936], [4.636, 11.044, 8.318], [11.695, 2.918, 8.271], [10.117, 7.919, 3.731], [5.443, 8.683, 0.431], [5.854, 3.276, 7.175], [1.11, 5.321, 11.723], [2.058, 5.635, 2.294], [2.011, 7.721, 9.012], [14.362, 0.444, 9.555], [6.977, 5.56, 4.791], [5.798, 2.05, 3.842], [8.641, 4.7, 1.989], [13.895, 4.168, 5.67], [4.367, 8.019, 3.66], [11.845, 8.242, 9.778], [5.846, 6.662, 11.436], [13.453, 10.091, 4.479], [3.224, 0.319, 1.332], [3.852, 14.524, 6.622], [14.581, 10.939, 8.112], [1.162, 12.794, 7.292], [11.417, 12.431, 5.958], [9.375, 6.496, 7.428], [12.359, 13.526, 2.606], [5.937, 5.035, 8.843], [11.486, 4.556, 9.951], [1.145, 7.463, 5.479], [11.939, 9.988, 12.547], [9.527, 10.066, 7.476], [0.216, 12.31, 11.823], [11.471, 1.358, 11.777], [0.236, 1.299, 13.117], [7.794, 11.99, 11.434], [12.348, 4.308, 14.208], [2.326, 2.938, 4.768]], "Te": [[1.28, 9.346, 14.112], [4.401, 1.285, 8.804], [2.71, 9.067, 6.901], [5.761, 8.884, 9.821], [2.175, 3.478, 10.228], [5.257, 13.196, 2.114], [2.122, 3.813, 0.541], [3.14, 11.103, 0.629], [1.324, 13.209, 1.173], [12.856, 12.073, 13.523], [0.838, 12.826, 4.732], [5.568, 10.686, 11.891], [7.749, 1.154, 11.637], [9.404, 11.812, 4.361], [5.509, 2.761, 11.529], [9.366, 14.479, 1.151], [13.079, 6.264, 8.847], [9.388, 8.68, 0.562], [4.15, 13.802, 12.325], [5.094, 7.088, 5.959], [5.943, 11.087, 6.128], [14.096, 5.829, 2.602], [5.562, 5.132, 1.339], [8.913, 3.31, 14.519], [8.536, 5.09, 9.39], [6.869, 14.53, 0.11], [13.184, 2.056, 0.355], [8.37, 2.532, 7.248], [10.894, 5.293, 3.283], [7.798, 14.65, 6.338], [12.111, 8.079, 5.287]]}}, "structure_relaxed_by_dft": {"cubic_cell_side_angstrom": 14.644, "positions_angstrom": {"As": [[7.347, 10.157, 0.496], [13.678, 2.014, 11.285], [5.221, 4.222, 3.863], [6.421, 7.474, 2.535], [0.666, 8.93, 3.768], [12.48, 14.078, 8.61], [13.559, 2.683, 3.941], [13.289, 10.954, 10.387], [11.327, 14.584, 4.772], [6.724, 13.25, 9.818], [7.49, 6.501, 13.096], [9.446, 8.133, 9.054], [11.262, 11.518, 2.501], [10.771, 1.215, 9.04], [1.109, 3.002, 6.651], [3.55, 0.848, 4.438]], "Se": [[13.417, 0.822, 5.637], [7.056, 10.941, 2.79], [1.689, 9.496, 10.544], [2.284, 10.711, 4.223], [8.545, 13.259, 8.264], [13.556, 6.061, 14.525], [13.878, 11.142, 0.925], [7.427, 9.17, 6.728], [8.805, 8.47, 12.776], [11.267, 2.845, 3.393], [11.513, 12.625, 10.275], [2.888, 14.176, 10.325], [3.901, 1.604, 13.369], [9.954, 12.167, 0.517], [9.305, 4.99, 12.471], [3.115, 8.919, 12.373], [2.907, 5.554, 13.168], [2.514, 4.637, 7.808], [5.094, 11.631, 8.676], [12.11, 2.872, 7.829], [9.713, 8.231, 3.749], [5.512, 8.529, 0.533], [5.854, 3.126, 7.131], [1.119, 5.212, 11.674], [1.904, 5.876, 2.198], [2.073, 7.575, 9.192], [14.393, 0.476, 9.571], [7.052, 5.429, 4.907], [5.715, 1.883, 3.726], [8.79, 4.341, 1.908], [14.094, 4.467, 5.615], [4.41, 7.797, 3.758], [11.805, 8.051, 9.85], [5.86, 6.722, 11.289], [13.403, 10.152, 4.645], [3.238, 0.509, 1.464], [3.7, 14.514, 6.634], [14.453, 10.864, 8.186], [1.224, 12.631, 7.471], [11.365, 12.549, 6.052], [9.425, 6.456, 7.317], [12.373, 13.656, 2.732], [6.121, 4.892, 8.808], [11.861, 4.53, 9.544], [1.145, 7.434, 5.652], [11.801, 10.114, 12.633], [9.543, 10.026, 7.601], [0.193, 12.262, 11.759], [11.294, 1.643, 11.334], [14.481, 0.828, 13.265], [7.833, 11.826, 11.383], [12.178, 4.146, 14.097], [2.239, 2.893, 4.525]], "Te": [[1.102, 9.693, 14.11], [4.529, 1.149, 8.825], [2.813, 8.811, 7.061], [5.951, 8.955, 9.945], [2.252, 3.481, 10.089], [5.388, 12.967, 2.382], [2.52, 4.05, 0.556], [3.0, 11.468, 0.399], [1.333, 13.502, 1.298], [12.792, 12.213, 13.484], [0.813, 12.703, 4.932], [5.494, 10.713, 12.068], [7.658, 1.243, 11.866], [9.452, 11.86, 4.443], [5.367, 2.737, 11.527], [9.273, 14.547, 1.247], [12.975, 6.489, 8.264], [9.439, 8.531, 0.697], [4.162, 13.796, 12.425], [5.172, 6.881, 6.111], [5.921, 11.186, 6.327], [13.95, 5.857, 2.378], [6.305, 4.892, 1.489], [8.759, 2.932, 13.85], [8.73, 4.87, 9.174], [6.743, 14.327, 0.29], [12.987, 1.984, 0.438], [8.272, 2.419, 6.53], [10.628, 5.65, 3.584], [7.591, 14.47, 6.224], [11.822, 8.143, 5.222]]}}, "run_times": ["melt and quench on a learned NEP in LAMMPS, and an anneal on PET-MAD-S 1.6, 6 runs (100 atoms): 678 to 1,324 s each on 4 vCPUs (AMD EPYC, Intel Xeon).", "r²SCAN+rVV10 relaxation in VASP, 6 runs (100 atoms): 866 to 2,456 s each on 16 vCPUs (AMD EPYC, Intel Xeon).", "r²SCAN response to a field in VASP, 3 runs (100 atoms): 4,295 to 5,565 s each on 16 vCPUs (AMD EPYC).", "r²SCAN+rVV10 force constants in VASP, with no result: 337 s on 16 vCPUs (AMD EPYC).", "r²SCAN+rVV10 elastic constants in VASP, 5 runs (100 atoms): 1,028 to 1,959 s each on 16 vCPUs (AMD EPYC, Intel Xeon).", "HSE06 levels in VASP, 4 runs (100 atoms): 254 to 372 s each on 16 vCPUs (AMD EPYC, Intel Xeon).", "r²SCAN optical spectrum in VASP, 4 runs (100 atoms): 483 to 702 s each on 16 vCPUs (AMD EPYC, Intel Xeon).", "r²SCAN response to a field in VASP, with no result: 140 s on 16 vCPUs (AMD EPYC).", "r²SCAN+rVV10 force constants in VASP, 2 runs (100 atoms): 516 to 1,045 s each on 16 vCPUs (AMD EPYC).", "r²SCAN+rVV10 elastic constants in VASP, with no result: 1,984 s on 16 vCPUs (Intel Xeon)."]}